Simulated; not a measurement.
{"formula": "La3Ga2Sn3", "space_group": "Cmcm", "property": "electric field gradients and quadrupole couplings", "method": {"name": "r²SCAN", "program": "dft", "known_error": "In our tests on 74 crystals, 83 quadrupole couplings of various elements lay typically 10% from the measured ones, and within 25% four times in five, though small ones can be far off."}, "notes": ["The gradients are for atoms at rest. Vzz is the tensor's principal value of largest size. A coupling is the size of eQVzz/h, for the isotope's tabulated quadrupole moment Q (Stone, IAEA, INDC(NDS)-0833, 2021). A site's number counts its element's sites in the structure's order.", "Spin–orbit coupling is left out, which can move the gradients at and beside Sn. In our tests it moved some heavy elements' by next to nothing, and Bi's in Bi₂Se₃ by over half."], "caution": "Some of these results are doubtful; see the notes after them.", "structure": {"cell": {"a": 10.301, "b": 8.311, "c": 10.269}, "sites": [["La", "4c", 0, 0.1409, 0.25], ["La", "8e", 0.2964, 0, 0], ["Ga", "8f", 0, 0.192, 0.5492], ["Sn", "4c", 0, 0.5332, 0.25], ["Sn", "8g", 0.1966, 0.79, 0.25]], "relaxed_in": "r²SCAN", "starting_structure": "a guess, made by putting other elements into another crystal's structure, and relaxing or resizing it with learned potentials"}, "values": {"sites": {"La1": {"Vzz_1e21_V_per_m2": -0.71, "asymmetry": 0.09, "isotope": "139La", "quadrupole_coupling_size_MHz": 3.55, "highest_NQR_line_MHz": 0.761}, "La2": {"Vzz_1e21_V_per_m2": 2.39, "asymmetry": 0.16, "isotope": "139La", "quadrupole_coupling_size_MHz": 11.9, "highest_NQR_line_MHz": 2.55}, "Ga": {"Vzz_1e21_V_per_m2": 4.28, "asymmetry": 0.53, "Vzz_axis": "towards a neighbouring Sn", "isotope": "69Ga", "quadrupole_coupling_size_MHz": 17.7, "highest_NQR_line_MHz": 9.26}, "Sn1": {"Vzz_1e21_V_per_m2": -11.0, "asymmetry": 0.42}, "Sn2": {"Vzz_1e21_V_per_m2": 9.18, "asymmetry": 0.53}}}, "ground_state": {"method": "r²SCAN", "program": "dft", "energy_above_hull_meV_per_atom": 14, "magnetic_order": "none"}, "notes_on_the_results": {"notes": ["By Löwdin's projections, Ga's p orbital along the axis of Vzz holds 0.63 electrons, and the two across it 0.74 each on average. These counts move charge from anions to cations, so they compare only between sites with like neighbours, and to about 0.03 electron. In our tests an imbalance of under 0.2 electron followed the gradient poorly.", "At La1, La2, Sn1 and Sn2, a coarser mesh of k-points may change the gradient by up to a quarter, or by 0.04 × 10²¹ V/m² where it is small."]}, "run_times": {"this_property": ["r²SCAN single point with electric field gradients, 2 runs (16 atoms): 16 s (192 k-points) and 22 s (500 k-points) on 16 vCPUs (AMD EPYC).", "r²SCAN single point (16 atoms, 192 k-points): 25 s on 16 vCPUs (AMD EPYC).", "Together these used 17 vCPU-minutes."]}}